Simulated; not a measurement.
{"title": "On fluorinated monoclinic ZrO₂(-111), with 18.0 F per nm², one Zr atom takes 2 Me₂amd in exchange for the surface's halide", "sort": "ligand exchange", "process": "A model of a step in thermal atomic layer etching. Materials and reagents are varied systematically, so this pair needn't be a known or workable etch.", "surface": "fluorinated monoclinic ZrO₂(-111), with 18.0 F per nm². The reacting atom is one of the top Zr atoms, chosen for its bonds to F. As prepared it has 5 F and 3 O as neighbours, of which 1 F is terminal. But the starting surface here is a rebuilt form that a search found, 0.85 eV below the prepared one in r²SCAN+rVV10, in which the Zr atom has already come out onto the surface, 6.4 Å from its site, and has 6 F as neighbours. An O and an F have also traded sites 8 Å from that atom, which gives 0.2 eV of that gain.", "notation": "Each energy is that of its equation's right side less the left, so it's negative where energy is released. What isn't in square brackets is a gas. Me₂amd is N,N'-dimethylacetamidinate.", "series": [{"series": "On fluorides and fluorinated surfaces, a metal atom takes 2 Me₂amd in exchange for the surface's halide", "what_changes": "the surface", "here": "fluorinated monoclinic ZrO₂(-111), with 18.0 F per nm²"}, {"series": "On fluorinated monoclinic ZrO₂(-111), with 18.0 F per nm², one Zr atom takes 2 of an anionic ligand in exchange for the surface's halide", "what_changes": "the ligand", "here": "Me₂amd"}, {"series": "On fluorinated monoclinic ZrO₂(-111), with 18.0 F per nm², one Zr atom takes one Me₂amd after another", "what_changes": "their number", "here": 2}], "method": {"slab": "The slab was cut from the bulk crystal, with 3 trilayers, of which the lowest is held. Some of the top layer's O were each exchanged for two F, at places that were sought with the learned potential PET-MAD and ranked in r²SCAN+rVV10. That layer is an oxyfluoride, with about a quarter of the F below the surface. Its back has the same ending, which is held too. For this record DFT relaxed all but the 48 held atoms of the slab's 132 (Zr₃₆O₄₈F₄₈), in a periodic cell of 11.97 by 12.18 Å at 114° (1.33 nm²) that is 30 Å high.", "dft": "Plane-wave PAW DFT in our DFT code, with a cutoff of 570 eV (around which the plane waves fade out), the Γ point alone, Gaussian smearing of 0.02 eV and a dipole correction. Each gas is one molecule in a box, at the same cutoff. Structures were converged on r²SCAN+rVV10's own forces, to 0.03 eV/Å unless a doubt says otherwise, by our optimiser, in which a learned potential only chooses the next point. Each energy is then a single point with a search for lower electronic states, magnetic ones included. The values in HSE06-D3(BJ), rev-vdW-DF2, RPBE and ωB97M-V are such single points on r²SCAN+rVV10's structures, and not those methods' own minima or saddles. RPBE has no dispersion term, so can put a state that dispersion binds, as it does a large adsorbed molecule, far too high.", "search": "Each changed surface was searched with the potential PET-MAD-S 1.6, learned from r²SCAN without spin, with D3(BJ) added, in 480 to 768 relaxations from random starts, short hot dynamics, ligands placed anew and hops of anions. Only forms in which every ligand is whole and bonded to the reacting atom, and no other metal atom has moved by over 1.6 Å, were counted. Those counts include a deeper search, from new starts and with more moves of anions, for the starting surface, the surface with 1 Me₂amd on its Zr atom and 1 F fewer, the surface with 2 Me₂amd on its Zr atom and 2 F fewer and the surface without its Zr atom and 4 F. The prepared surface stays the start unless DFT puts another form over 0.1 eV lower. For the surface with 2 Me₂amd on its Zr atom and 2 F fewer, DFT also relaxed a form that was found from another start, or on the matching slab of Hf. A further search began from a form of the state before that DFT had relaxed. The vacancy was also searched without the limit on moves, which found nothing over 0.1 eV below the given form. More starts were then made from these states' forms and their relatives' (with other ligands, or more or fewer, on this slab or a like one), and most were first relaxed and ranked with a second learned potential. Such a start led DFT to the given form of [the starting surface], [the surface with 1 Me₂amd on its Zr atom and 1 F fewer] and [the surface without its Zr atom and 4 F]. This record's counts and times leave out that ranking, and the starts that weren't kept. Molecules' shapes and spins were searched with the learned potential OrbMol-v2. DFT relaxed the lowest one or few of each, and its own lowest is given. A lower form may exist."}, "known_errors": ["This sort missed our check against the temperatures at which chlorosilanes and TiCl₄ begin to etch fluoride powders, which tests only an order. Over 17 cases, the energy of an atom's whole removal from one flat face in r²SCAN+rVV10 put 28 of 38 like pairs (74%) in the measured order, where the mark was 75% and chance gives 50%. Those cases rest on seven slabs, and no other ligand or sort of surface was tested.", "A search with twice the effort and another seed led DFT to a form of one of the changed surfaces over 0.1 eV lower in 11 of 46 repeated cases (by up to 1.33 eV). Those repeats were made without any deeper search. On halides, slabs with 1.5 to 2.1 times the atoms changed 12 cases' energies by 0.076 eV on average (2.1% of their mean size), and by at most 0.22. VASP, on the same structures and where it found the same total moments, changed 26 cases' energies by 0.035 eV on average (1.3% of their mean size), and by at most 0.18. A finer k-mesh changed 24 cases' energies by 0.007 eV on average (0.2% of their mean size), and by at most 0.08.", "With two or more ligands on the atom, one search alone can miss a far lower form. ", "Molecules and crystals passed our check of the changes between like cases, against measured or tabulated enthalpies, which include the vibrations that these energies lack. r²SCAN+rVV10's mean errors, with their shares of the enthalpies' mean size, were 0.17 eV (5%) for 19 sublimations of halides, 0.10 eV (9%) for 13 gaseous dimers and adducts, 0.31 eV (33%) for 9 gas reactions that each exchange two to four F for Cl (half of it from InF₃ alone) and 0.33 eV (35%) for 4 reactions that form gaseous acetylacetonates. In the first two groups its values mostly lie above the enthalpies. On r²SCAN+rVV10's structures the four shares were 4, 8, 50 and 52% in HSE06-D3(BJ); 11, 10, 39 and 46% in rev-vdW-DF2; 43, 42, 41 and 53% in RPBE; 4, 5, 35 and 24% in ωB97M-V.", "Energies are electronic ones, extrapolated to no smearing, with no zero-point, thermal or entropy terms and no spin–orbit coupling. They hold for this slab and coverage, and the slab's size wasn't varied for this case.", "These are differences between minima. No barrier was calculated, nor any decomposition of the ligands, and each gas is the one written molecule, though some would condense or form larger ones."], "doubts": ["Some of these results are doubtful; see the notes after them."], "values": [{"quantity": "energy to take up the last ligand from its acid", "definition": "[the surface with 1 Me₂amd on its Zr atom and 1 F fewer] + H(Me₂amd) → [the surface with 2 Me₂amd on its Zr atom and 2 F fewer] + HF", "eV": {"r²SCAN+rVV10": 0.02, "HSE06-D3(BJ)": -0.25, "rev-vdW-DF2": 0.04, "RPBE": 0.7, "ωB97M-V": -0.06}, "agreement": "The 4 methods with dispersion disagree on the sign, and span 0.29 eV."}, {"quantity": "energy for the atom to leave with its ligands", "definition": "[the surface with 2 Me₂amd on its Zr atom and 2 F fewer] → [the surface without its Zr atom and 4 F] + ZrF₂(Me₂amd)₂", "eV": {"r²SCAN+rVV10": 3.87, "HSE06-D3(BJ)": 3.92, "rev-vdW-DF2": 3.12, "RPBE": 0.4, "ωB97M-V": 4.02}, "agreement": "The 4 methods with dispersion agree on the sign, and span 0.90 eV, or 23% of r²SCAN+rVV10's value. RPBE, without dispersion, has the same sign as r²SCAN+rVV10."}, {"quantity": "energy for the atom to leave as its plain halide", "definition": "[the starting surface] → [the surface without its Zr atom and 4 F] + ZrF₄", "eV": {"r²SCAN+rVV10": 2.66, "HSE06-D3(BJ)": 2.46, "rev-vdW-DF2": 2.09, "RPBE": 0.89, "ωB97M-V": 2.71}, "agreement": "The 4 methods with dispersion agree on the sign, and span 0.62 eV, or 23% of r²SCAN+rVV10's value. RPBE, without dispersion, has the same sign as r²SCAN+rVV10."}, {"quantity": "energy of the whole removal from this site", "definition": "[the starting surface] + 2 H(Me₂amd) → [the surface without its Zr atom and 4 F] + ZrF₂(Me₂amd)₂ + 2 HF", "eV": {"r²SCAN+rVV10": 3.49, "HSE06-D3(BJ)": 3.17, "rev-vdW-DF2": 2.98, "RPBE": 2.3, "ωB97M-V": 3.44}, "agreement": "The 4 methods with dispersion agree on the sign, and span 0.51 eV, or 15% of r²SCAN+rVV10's value. RPBE, without dispersion, has the same sign as r²SCAN+rVV10."}], "notes": ["With 1 Me₂amd, 1 of the surface's own O has changed site. That state's energy includes this, on which the methods can differ much.", "With 1 Me₂amd, the Zr atom has moved 6.4 Å from its place in the rebuilt surface.", "With 2 Me₂amd, 1 of the surface's own O has changed site. That state's energy includes this, on which the methods can differ much."], "states": {"about": "All of these are r²SCAN+rVV10's, unless a key names another method. An atom's number is its place in the cell, and a bonded neighbour is any atom within about 1.3 times the sum of the covalent radii. A slab's gap and edges are those of the whole thin slab at its k-points, surface states and underside included, so they aren't the material's own. Where a molecule has no bound empty level, its LUMO is a state of its box. The dipole is the whole cell's, and is positive where its positive end is on top. Numbers differ from state to state. Positions are those of the reacting atom, its ligands and their bonded neighbours, or of the atoms around a vacancy, with the vacuum along +z.", "each": [{"state": "the starting surface", "formula": "Zr₃₆O₄₈F₄₈", "other_starts_relaxed_by_dft_lie_higher_by_eV": [0.19, 0.33, 0.33, 0.37, 0.37, 0.43, 0.43, 0.85], "bonded_neighbours_Å": {"Zr112": "F128 1.89, F131 1.89, F95 1.90, F124 2.22, F130 2.22, F127 2.24"}, "bonds_that_tie_it_to_the_surface_Å": {"Zr112": [2.22, 2.22, 2.24]}, "bader_charges_e": {"Zr112": 2.82}, "gap_eV": {"r²SCAN+rVV10": 4.6, "HSE06-D3(BJ)": 5.74}, "band_edges_from_the_vacuum_eV": {"r²SCAN+rVV10": {"highest_filled": -9.79, "lowest_empty": -5.18}, "HSE06-D3(BJ)": {"highest_filled": -10.65, "lowest_empty": -4.91}}, "dipole_e_Å": -0.2, "positions_Å": "F95 0.27 -3.77 18.82; Zr112 -0.48 -2.16 18.16; F124 -1.20 -0.70 16.65; F127 0.88 -2.41 16.40; F128 -1.99 -1.82 19.26; F130 -1.85 -3.40 16.92; F131 0.73 -0.84 18.77"}, {"state": "the surface with 1 Me₂amd on its Zr atom and 1 F fewer", "formula": "Zr₃₆C₄H₉N₂O₄₈F₄₇", "other_starts_relaxed_by_dft_lie_higher_by_eV": [0.38, 0.5, 0.62, 0.75, 0.78, 1.32, 1.32, 1.57, 1.62], "bonded_neighbours_Å": {"Zr112": "F101 1.89, F131 2.17, F121 2.22, F125 2.23, F128 2.25, N136 2.16, N132 2.16, C134 2.58"}, "bonds_that_tie_it_to_the_surface_Å": {"Zr112": [2.17, 2.22, 2.23, 2.25]}, "ligands'_bonds_to_metal_atoms_Å": ["Me₂amd: N132–Zr112 2.16, C134–Zr112 2.58, N136–Zr112 2.16"], "rise_from_its_starting_place_Å": -0.36, "bader_charges_e": {"Zr112": 2.73, "N132": -1.32, "N136": -1.32, "sum over the ligands": -0.41}, "gap_eV": {"r²SCAN+rVV10": 1.84, "HSE06-D3(BJ)": 2.69}, "dipole_e_Å": 0.51}, {"state": "the surface with 2 Me₂amd on its Zr atom and 2 F fewer", "formula": "Zr₃₆C₈H₁₈N₄O₄₈F₄₆", "other_starts_relaxed_by_dft_lie_higher_by_eV": [0.18, 0.22, 0.22, 0.22, 0.22, 1.4, 1.44, 1.58, 1.65], "bonded_neighbours_Å": {"Zr112": "F120 2.12, F128 2.15, F116 2.30, N146 2.15, N135 2.18, N131 2.19, N150 2.22, C148 2.59, C133 2.59"}, "bonds_that_tie_it_to_the_surface_Å": {"Zr112": [2.12, 2.15, 2.3]}, "ligands'_bonds_to_metal_atoms_Å": ["Me₂amd: N131–Zr112 2.19, C133–Zr112 2.59, N135–Zr112 2.18", "Me₂amd: N146–Zr112 2.15, C148–Zr112 2.59, N150–Zr112 2.22"], "rise_from_its_starting_place_Å": -0.1, "bader_charges_e": {"Zr112": 2.65, "N131": -1.31, "N135": -1.33, "N146": -1.3, "N150": -1.34, "sum over the ligands": -0.93}, "gap_eV": {"r²SCAN+rVV10": 2.31, "HSE06-D3(BJ)": 3.18}, "band_edges_from_the_vacuum_eV": {"r²SCAN+rVV10": {"highest_filled": -5.45, "lowest_empty": -3.14}, "HSE06-D3(BJ)": {"highest_filled": -6.04, "lowest_empty": -2.86}}, "dipole_e_Å": 1.33, "positions_Å": "Zr112 -0.23 -2.11 18.06; F116 -0.98 -0.67 16.44; F120 0.97 -2.47 16.35; F128 -1.74 -3.20 16.96; N131 1.58 -2.63 19.17; C132 2.96 -2.17 19.25; C133 1.29 -3.93 19.11; C134 2.32 -5.01 19.22; N135 0.00 -4.13 18.86; C136 -0.59 -5.45 18.72; H137 2.97 -1.09 19.20; H138 3.42 -2.48 20.19; H139 3.57 -2.55 18.43; H140 2.99 -4.96 18.36; H141 1.87 -6.00 19.27; H142 2.94 -4.84 20.10; H143 -0.05 -6.08 18.00; H144 -0.63 -5.96 19.68; H145 -1.61 -5.35 18.35; N146 -1.84 -1.12 19.07; C147 -3.29 -1.14 18.93; C148 -1.17 0.05 19.13; C149 -1.87 1.36 19.30; N150 0.12 -0.10 18.92; C151 1.05 1.01 18.89; H152 -3.65 -0.47 18.14; H153 -3.60 -2.15 18.68; H154 -3.78 -0.86 19.86; H155 -2.69 1.26 20.01; H156 -1.18 2.14 19.63; H157 -2.30 1.66 18.35; H158 1.33 1.32 19.90; H159 0.66 1.87 18.34; H160 1.96 0.70 18.38"}, {"state": "H(Me₂amd)", "formula": "C₄H₁₀N₂", "other_starts_relaxed_by_dft_lie_higher_by_eV": [0.05], "bonded_neighbours_Å": {"H1": "N2 1.00"}, "bader_charges_e": {"H1": 0.39, "N6": -1.24}}, {"state": "HF", "formula": "HF", "bonded_neighbours_Å": {"H1": "F2 0.92"}, "bader_charges_e": {"H1": 0.72, "F2": -0.72}}, {"state": "the surface without its Zr atom and 4 F", "formula": "Zr₃₅O₄₈F₄₄", "other_starts_relaxed_by_dft_lie_higher_by_eV": [0.06, 0.09, 0.1, 0.12, 0.15, 1.17, 1.21, 1.3, 1.33, 1.37], "bonded_neighbours_Å": {"F123": "Zr105 1.89", "F126": "Zr111 1.89", "F121": "Zr102 1.89", "Zr105": "F123 1.89, F99 2.23, O92 2.12, O109 2.15, O89 2.19, O86 2.23, O79 2.25", "F124": "Zr106 1.90", "Zr112": "F127 1.88, F117 2.12, F100 2.24, F114 2.41, O85 2.06, O109 2.15, O89 2.16", "Zr106": "F124 1.90, F119 2.19, O88 2.11, O108 2.13, O85 2.16, O91 2.25, O80 2.30"}, "gap_eV": {"r²SCAN+rVV10": 4.55, "HSE06-D3(BJ)": 5.69}, "dipole_e_Å": 0.01, "positions_Å": "Zr105 8.45 9.46 14.56; Zr106 14.61 13.20 14.60; Zr112 11.37 10.92 15.24; F121 5.50 10.90 16.69; F123 8.24 9.57 16.44; F124 14.81 12.93 16.47; F126 4.81 7.33 17.01"}, {"state": "ZrF₂(Me₂amd)₂", "formula": "ZrC₈H₁₈N₄F₂", "other_starts_relaxed_by_dft_lie_higher_by_eV": [0.11], "bonded_neighbours_Å": {"Zr1": "F3 1.93, F2 1.93, N4 2.22, N23 2.22, N19 2.27, N8 2.27, C21 2.69, C6 2.69"}, "bader_charges_e": {"Zr1": 2.68, "F2": -0.72, "F3": -0.72, "N4": -1.34, "N8": -1.34, "N19": -1.34, "N23": -1.34}, "homo_lumo_gap_eV": {"r²SCAN+rVV10": 3.55, "HSE06-D3(BJ)": 4.5}, "positions_Å": "Zr1 10.64 7.95 7.97; F2 10.93 6.04 7.89; F3 10.61 8.35 6.08; N4 12.63 8.16 8.94; C5 13.72 7.38 9.47; C6 12.56 9.49 9.08; C7 13.64 10.28 9.75; N8 11.45 9.99 8.56; C9 11.15 11.40 8.56; H10 13.53 6.33 9.25; H11 14.68 7.65 9.03; H12 13.82 7.48 10.56; H13 14.60 10.09 9.28; H14 13.44 11.35 9.73; H15 13.73 9.96 10.79; H16 11.89 11.99 8.02; H17 10.19 11.55 8.06; H18 11.06 11.81 9.57; N19 9.50 7.87 9.93; C20 9.63 7.53 11.32; C21 8.41 8.39 9.41; C22 7.16 8.73 10.17; N23 8.53 8.60 8.09; C24 7.49 9.22 7.31; H25 9.53 8.40 11.98; H26 8.89 6.78 11.64; H27 10.61 7.10 11.49; H28 6.30 8.25 9.70; H29 7.22 8.42 11.21; H30 6.99 9.80 10.12; H31 7.22 10.22 7.68; H32 6.57 8.63 7.30; H33 7.83 9.32 6.29"}, {"state": "ZrF₄", "formula": "ZrF₄", "bonded_neighbours_Å": {"Zr1": "F5 1.90, F3 1.90, F2 1.90, F4 1.90"}, "bader_charges_e": {"Zr1": 2.75, "F5": -0.69}}]}, "notes_on_the_results": {"doubts": ["In the surface with 1 Me₂amd on its Zr atom and 1 F fewer, 4 atoms that lay over 6 Å from the site have moved by over 0.9 Å, so its energy includes a wider rearrangement, and may depend on the cell.", "In the surface with 2 Me₂amd on its Zr atom and 2 F fewer, 5 atoms that lay over 6 Å from the site have moved by over 0.9 Å, so its energy includes a wider rearrangement, and may depend on the cell."]}, "run_times": ["r²SCAN+rVV10 relaxation in our DFT code, with the learned potential PET-MAD choosing the steps, 50 runs (127 to 160 atoms): 41 to 715 s each on 16 vCPUs (AMD EPYC, AMD EPYC 9755, Intel Xeon).", "r²SCAN+rVV10 single point in our DFT code, with a search for lower electronic states, 50 runs (127 to 160 atoms): 79 to 588 s each on 16 vCPUs (AMD EPYC, AMD EPYC 9755, Intel Xeon, Intel Xeon 6975P-C).", "search for low forms with the learned potential PET-MAD and D3(BJ), 12 runs (127 to 160 atoms): 1,265 to 7,032 s each on 16 vCPUs (AMD EPYC, Intel Xeon).", "search for low forms with the learned potential PET-MAD and D3(BJ), 2 runs (132 atoms): 2,909 to 4,368 s each on 32 vCPUs (AMD EPYC, Intel Xeon).", "rev-vdW-DF2 single point in our DFT code, with a search for lower electronic states, 5 runs (127 to 160 atoms): 67 to 159 s each on 16 vCPUs (AMD EPYC, AMD EPYC 9755).", "RPBE single point in our DFT code, with a search for lower electronic states, 5 runs (127 to 160 atoms): 63 to 111 s each on 16 vCPUs (AMD EPYC, AMD EPYC 9755).", "HSE06-D3(BJ) single point in our DFT code, with a search for lower electronic states, 5 runs (127 to 160 atoms): 18 to 26 s each on one H100.", "ωB97M-V single point in our DFT code, with a search for lower electronic states, 5 runs (127 to 160 atoms): 46 to 55 s each on one H100.", "search for a molecule's low forms with the learned potential OrbMol-v2, 4 runs (2 to 33 atoms): 13 to 215 s each on 8 vCPUs (AMD EPYC, Intel Xeon).", "r²SCAN+rVV10 relaxation of a molecule in our DFT code, with the learned potential OrbMol-v2 choosing the steps, 6 runs (2 to 33 atoms): 12 to 271 s each on 16 vCPUs (AMD EPYC, Intel Xeon).", "r²SCAN+rVV10 single point of a molecule in our DFT code, with a search for lower electronic states, 4 runs (2 to 16 atoms): 32 to 47 s each on 8 vCPUs (AMD EPYC).", "rev-vdW-DF2 single point of a molecule in our DFT code, with a search for lower electronic states, 3 runs (2 to 16 atoms): 18 to 47 s each on 8 vCPUs (AMD EPYC).", "RPBE single point of a molecule in our DFT code, with a search for lower electronic states, 3 runs (2 to 16 atoms): 9 to 29 s each on 8 vCPUs (AMD EPYC).", "HSE06-D3(BJ) single point of a molecule in our DFT code, with a search for lower electronic states, 2 runs (16 to 33 atoms): 27 to 149 s each on 16 vCPUs (AMD EPYC, Intel Xeon).", "ωB97M-V single point of a molecule in our DFT code, with a search for lower electronic states, 2 runs (16 to 33 atoms): 129 to 579 s each on 16 vCPUs (AMD EPYC, Intel Xeon).", "HSE06-D3(BJ) single point of a molecule in our DFT code, with a search for lower electronic states (2 atoms): 19 s on 8 vCPUs (AMD EPYC).", "ωB97M-V single point of a molecule in our DFT code, with a search for lower electronic states (2 atoms): 66 s on 8 vCPUs (AMD EPYC).", "r²SCAN+rVV10 single point of a molecule in our DFT code, with a search for lower electronic states, 2 runs (33 atoms): 71 to 112 s each on 16 vCPUs (AMD EPYC, Intel Xeon).", "rev-vdW-DF2 single point of a molecule in our DFT code, with a search for lower electronic states (33 atoms): 33 s on 16 vCPUs (AMD EPYC).", "RPBE single point of a molecule in our DFT code, with a search for lower electronic states (33 atoms): 38 s on 16 vCPUs (Intel Xeon).", "HSE06-D3(BJ) single point of a molecule in our DFT code, with a search for lower electronic states (5 atoms): 12 s on one H200.", "ωB97M-V single point of a molecule in our DFT code, with a search for lower electronic states (5 atoms): 14 s on one H200."]}